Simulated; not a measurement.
{"formula": "VIr2Al8", "space_group": "Immm", "property": "Bader charges", "method": {"name": "r²SCAN, with Bader's analysis of the density", "program": "our DFT code", "known_error": "In our tests on over 100 crystals, our DFT code's and VASP's mean charges of an element differed by 0.01 e in the median, and by about 0.3 e at most, in perchlorates, where our DFT code's match a calculation with all the electrons."}, "notes": ["Sites are numbered by element in the order of the structure's list, and are given only where an element's atoms differ by 0.05 e or more.", "A Bader charge is not an oxidation state: in a salt it's usually smaller, and in an alloy it also counts how the atoms share the space.", "Our own script averages the atoms' charges, and gives any maximum of the density on a bond between two like atoms of a non-metal or metalloid to those atoms.", "Electrons between the atoms, as in an electride, count as an atom's unless the density has a maximum there.", "The values leave out spin–orbit coupling."], "structure": {"cell": {"a": 3.962, "b": 7.46, "c": 11.116}, "sites": [["V", "2a", 0, 0, 0], ["Ir", "4i", 0, 0, 0.3001], ["Al", "4h", 0, 0.1901, 0.5], ["Al", "4j", 0.5, 0, 0.1522], ["Al", "8l", 0, 0.2762, 0.1585]], "relaxed_in": "r²SCAN", "starting_structure": "a calculated one from the Alexandria database"}, "values": {"mean_charges_e": {"V": -0.13, "Ir": -5.1, "Al": 1.29}, "charges_of_unlike_sites_e": {"Al1": 1.22, "Al2": 1.09, "Al3": 1.43}, "mean_basin_volumes_Å3": {"V": 15.3, "Ir": 37.3, "Al": 9.3}}, "ground_state": {"method": "r²SCAN", "program": "our DFT code", "energy_above_hull_meV_per_atom": 10, "magnetic_order": "none"}, "run_times": {"this_property": ["Our DFT code, r²SCAN single point with Bader charges (11 atoms, 540 k-points): 99 s on 4 vCPUs (AMD EPYC)."]}}